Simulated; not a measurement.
{"material": "TiN(001) on MoB(110) (α-MoB structure)", "family": "metal films on borides", "design": {"metal": "TiN(001)", "substrate": "MoB(110)"}, "interface": "TiN(001) on MoB(110) (α-MoB structure)", "metal_structure": "rock salt", "model": "A clean film on a clean face, at 0 K. It is strained to a common cell with at least six of its atoms to a layer, and never to a smaller one or a multiple of that, even where the two lattices match, so it usually meets the face at many different sites. The work of adhesion is the work to part them, or twice the metal's surface energy if that is less. The contact angle follows from it by the Young–Dupré equation.", "method": "r²SCAN+rVV10 with PAW at 450 eV, in the DFT code. The learned potential PET-MAD searched for the face's reconstruction and the film's placing, and DFT relaxed the lowest that it found, with the ceramic's lower half held and the film's outer layers rigid. There is no dipole correction. Each material's crystal and surface energy, and an insulator's band edges, were calculated once beforehand, and aren't among this design's timed runs.", "check_against_measurements": {"summary": "The work of adhesion was compared with published wetting, mostly read at second hand (Samsonov 1973, Passerone 2006 and 2007, and others). Nearly all is of liquid drops, whose works were divided by 0.78, the median ratio of the liquids' measured tensions to the calculated surface energies. On 18 pairs, changes were 1.21 J/m² off, against 1.36 for predicting none. All 18 were calculated to wet fully, though 13 were measured at over 90°, perhaps on oxidised faces. Each value is then twice the metal's surface energy, whatever the substrate. With one disputed pair, Cu on TiB₂, the method is no better than predicting no change. The height is unchecked. Those pairs are all on TiB₂, ZrB₂ and HfB₂, so the other borides are unchecked, as are films of Sb, Bi and compounds.", "properties": {"work of adhesion": {"bar": "missed, with an error in a change of 1.21 J/m² where at most 0.45 was allowed, and 55% of signs right where 80% were needed", "least_change_taken_as_resolved": "1.3 J/m²"}}}, "warnings": ["The film is perfectly ordered, and none of its elements is let gather at a face. Its contact angle is only formal."], "work_of_adhesion_J_per_m2": 2.28, "work_to_part_J_per_m2": 2.28, "work_to_part_before_sides_relax_J_per_m2": 4.06, "work_to_part_by_PET_MAD_J_per_m2": 1.48, "given_back_as_sides_relax_J_per_m2": {"film": 1.29, "ceramic": 0.49}, "contact_angle_degrees": 74, "metal_surface_energy_J_per_m2": 1.78, "ceramic_surface_energy_mean_of_both_faces_J_per_m2": 3.14, "first_layer_above_highest_ceramic_atom_angstrom": 2.04, "first_layer_to_nearest_ceramic_atom": {"N–Mo": {"least_angstrom": 2.18, "mean_angstrom": 2.75, "film_atoms": 8, "film_atoms_near_the_least": 4, "near_means_within_angstrom": 0.35}, "N–B": {"least_angstrom": 2.76, "mean_angstrom": 2.83, "film_atoms": 8, "film_atoms_near_the_least": 8, "near_means_within_angstrom": 0.35}, "Ti–Mo": {"least_angstrom": 2.69, "mean_angstrom": 2.87, "film_atoms": 8, "film_atoms_near_the_least": 6, "near_means_within_angstrom": 0.35}, "Ti–B": {"least_angstrom": 2.31, "mean_angstrom": 2.54, "film_atoms": 8, "film_atoms_near_the_least": 6, "near_means_within_angstrom": 0.35}}, "in_the_top_angstrom_of_a_cell_of_the_bare_face": "4 B and 2 Mo", "area_angstrom2": 74.5, "film_principal_strains": [0.0414, 0.0018], "angle_as_laid_between_film_shortest_in_plane_bond_and_face_shortest_repeat_degrees": 0.0, "k_mesh": [6, 2, 1], "crystals": ["MoB is indexed in I41/amd, with a = 3.111 Å, c = 16.931 Å, as DFT relaxed it. It started from the Crystallography Open Database's entry 9008953, which PET-MAD relaxed first."], "structure_relaxed_by_PET_MAD": {"cell_angstrom": [[-1.107, 4.259, 0.0], [-16.387, -4.259, 0.0], [0.0, 0.0, 27.073]], "elements": ["Mo", "Mo", "Mo", "Mo", "B", "B", "B", "B", "Mo", "Mo", "Mo", "Mo", "B", "B", "B", "B", "Mo", "Mo", "Mo", "Mo", "B", "B", "B", "B", "Mo", "Mo", "Mo", "Mo", "B", "B", "B", "B", "Mo", "Mo", "Mo", "Mo", "B", "B", "B", "B", "Mo", "Mo", "Mo", "Mo", "B", "B", "B", "B", "Mo", "Mo", "Mo", "Mo", "B", "B", "B", "B", "Mo", "Mo", "Mo", "Mo", "B", "B", "B", "B", "Ti", "Ti", "Ti", "Ti", "Ti", "Ti", "Ti", "Ti", "N", "N", "N", "N", "N", "N", "N", "N", "Ti", "Ti", "Ti", "Ti", "Ti", "Ti", "Ti", "Ti", "N", "N", "N", "N", "N", "N", "N", "N", "Ti", "Ti", "Ti", "Ti", "Ti", "Ti", "Ti", "Ti", "N", "N", "N", "N", "N", "N", "N", "N", "Ti", "Ti", "Ti", "Ti", "Ti", "Ti", "Ti", "Ti", "N", "N", "N", "N", "N", "N", "N", "N"], "positions_angstrom": [[-6.034, 2.976, 5.65], [-13.674, -1.283, 5.65], [-3.82, 1.282, 5.649], [-11.459, -2.976, 5.649], [-2.609, -0.66, 5.5], [-11.356, -0.66, 5.5], [-6.136, 0.658, 5.5], [-14.883, 0.658, 5.5], [-8.128, 1.3, 6.621], [-15.768, -2.958, 6.621], [-1.726, 2.958, 6.621], [-9.366, -1.301, 6.621], [-1.691, 0.676, 6.202], [-10.437, 0.676, 6.202], [-7.054, -0.676, 6.207], [-15.8, -0.676, 6.207], [-5.476, 0.832, 7.715], [-14.223, 0.832, 7.715], [-3.271, -0.833, 7.715], [-12.018, -0.833, 7.715], [-3.102, 1.463, 7.713], [-11.849, 1.463, 7.713], [-5.646, -1.463, 7.712], [-14.393, -1.463, 7.712], [-7.601, -0.839, 8.771], [-16.348, -0.839, 8.771], [-1.146, 0.839, 8.771], [-9.893, 0.839, 8.771], [-2.38, 2.791, 8.771], [-10.02, -1.468, 8.771], [-7.473, 1.468, 8.771], [-15.113, -2.791, 8.771], [-4.969, -1.274, 9.887], [-13.695, -1.312, 9.963], [-3.777, 1.273, 9.888], [-11.437, -2.947, 9.962], [-2.543, -0.69, 9.901], [-11.316, -0.637, 9.97], [-6.204, 0.688, 9.901], [-13.815, -3.625, 9.971], [-8.194, 1.381, 10.947], [-15.813, -3.05, 10.966], [-1.657, 2.877, 10.947], [-9.318, -1.21, 10.967], [-1.814, 0.586, 10.957], [-10.6, 0.732, 11.002], [-6.932, -0.589, 10.956], [-15.639, -0.735, 10.999], [-5.531, 0.908, 12.022], [-14.237, 0.786, 12.181], [-3.212, -0.912, 12.02], [-12.002, -0.793, 12.177], [-3.145, 1.331, 12.174], [-10.837, -2.723, 12.332], [-6.704, 2.924, 12.175], [-14.294, -1.543, 12.333], [-7.591, -0.504, 13.191], [-16.332, -1.123, 13.147], [-1.149, 0.502, 13.19], [-9.902, 1.118, 13.149], [-2.3, 2.507, 13.074], [-9.966, -1.228, 13.056], [-7.553, 1.748, 13.07], [-15.167, -3.037, 13.053], [-12.376, 1.269, 14.87], [-10.875, 3.698, 15.291], [-16.468, 0.557, 15.288], [-14.965, 2.995, 14.887], [-20.628, -0.75, 15.259], [-19.194, 2.135, 15.314], [-24.534, -2.141, 15.314], [-23.101, 0.74, 15.259], [-10.238, 1.538, 15.266], [-25.141, -0.059, 15.296], [-14.375, 0.886, 15.261], [-12.963, 3.37, 15.264], [-18.588, 0.052, 15.294], [-17.104, 2.714, 15.266], [-22.55, -1.398, 15.357], [-21.18, 1.394, 15.358], [-12.963, 3.42, 17.317], [-10.327, 1.721, 17.333], [-17.015, 2.532, 17.334], [-14.376, 0.834, 17.316], [-21.133, 1.363, 17.384], [-18.535, -0.132, 17.353], [-25.194, 0.129, 17.353], [-22.594, -1.37, 17.385], [-12.359, 1.284, 17.302], [-10.865, 3.862, 17.359], [-16.472, 0.388, 17.358], [-14.978, 2.969, 17.298], [-20.564, -0.754, 17.341], [-19.091, 1.984, 17.377], [-24.633, -1.993, 17.377], [-23.16, 0.746, 17.343], [-12.367, 1.327, 19.46], [-10.872, 3.989, 19.46], [-16.464, 0.262, 19.46], [-14.969, 2.924, 19.46], [-20.56, -0.802, 19.46], [-19.066, 1.86, 19.46], [-24.657, -1.867, 19.46], [-23.162, 0.795, 19.46], [-10.319, 1.86, 19.46], [-25.21, 0.262, 19.46], [-14.416, 0.795, 19.46], [-12.921, 3.457, 19.46], [-18.512, -0.27, 19.46], [-17.017, 2.392, 19.46], [-22.609, -1.334, 19.46], [-21.114, 1.327, 19.46], [-12.92, 3.457, 21.573], [-10.319, 1.86, 21.573], [-17.017, 2.392, 21.573], [-14.416, 0.795, 21.573], [-21.114, 1.327, 21.573], [-18.512, -0.27, 21.573], [-25.21, 0.262, 21.573], [-22.609, -1.334, 21.573], [-12.367, 1.327, 21.573], [-10.872, 3.989, 21.573], [-16.464, 0.262, 21.573], [-14.969, 2.924, 21.573], [-20.56, -0.802, 21.573], [-19.066, 1.86, 21.573], [-24.657, -1.867, 21.573], [-23.162, 0.795, 21.573]]}, "structure_relaxed_by_DFT": {"cell_angstrom": [[-1.107, 4.259, 0.0], [-16.387, -4.259, 0.0], [0.0, 0.0, 27.073]], "elements": ["Mo", "Mo", "Mo", "Mo", "B", "B", "B", "B", "Mo", "Mo", "Mo", "Mo", "B", "B", "B", "B", "Mo", "Mo", "Mo", "Mo", "B", "B", "B", "B", "Mo", "Mo", "Mo", "Mo", "B", "B", "B", "B", "Mo", "Mo", "Mo", "Mo", "B", "B", "B", "B", "Mo", "Mo", "Mo", "Mo", "B", "B", "B", "B", "Mo", "Mo", "Mo", "Mo", "B", "B", "B", "B", "Mo", "Mo", "Mo", "Mo", "B", "B", "B", "B", "Ti", "Ti", "Ti", "Ti", "Ti", "Ti", "Ti", "Ti", "N", "N", "N", "N", "N", "N", "N", "N", "Ti", "Ti", "Ti", "Ti", "Ti", "Ti", "Ti", "Ti", "N", "N", "N", "N", "N", "N", "N", "N", "Ti", "Ti", "Ti", "Ti", "Ti", "Ti", "Ti", "Ti", "N", "N", "N", "N", "N", "N", "N", "N", "Ti", "Ti", "Ti", "Ti", "Ti", "Ti", "Ti", "Ti", "N", "N", "N", "N", "N", "N", "N", "N"], "positions_angstrom": [[-6.034, 2.976, 5.65], [-13.674, -1.283, 5.65], [-3.82, 1.282, 5.649], [-11.459, -2.976, 5.649], [-2.609, -0.66, 5.5], [-11.356, -0.66, 5.5], [-6.136, 0.658, 5.5], [-14.883, 0.658, 5.5], [-8.128, 1.3, 6.621], [-15.768, -2.958, 6.621], [-1.726, 2.958, 6.621], [-9.366, -1.301, 6.621], [-1.691, 0.676, 6.202], [-10.437, 0.676, 6.202], [-7.054, -0.676, 6.207], [-15.8, -0.676, 6.207], [-5.476, 0.832, 7.715], [-14.223, 0.832, 7.715], [-3.271, -0.833, 7.715], [-12.018, -0.833, 7.715], [-3.102, 1.463, 7.713], [-11.849, 1.463, 7.713], [-5.646, -1.463, 7.712], [-14.393, -1.463, 7.712], [-7.601, -0.839, 8.771], [-16.348, -0.839, 8.771], [-1.146, 0.839, 8.771], [-9.893, 0.839, 8.771], [-2.38, 2.791, 8.771], [-10.02, -1.468, 8.771], [-7.473, 1.468, 8.771], [-15.113, -2.791, 8.771], [-4.966, -1.271, 9.885], [-13.697, -1.307, 9.918], [-3.78, 1.271, 9.886], [-11.437, -2.953, 9.919], [-2.543, -0.69, 9.9], [-11.316, -0.644, 9.939], [-6.203, 0.69, 9.9], [-13.817, -3.616, 9.938], [-8.196, 1.375, 10.954], [-15.804, -3.051, 10.968], [-1.657, 2.883, 10.954], [-9.33, -1.209, 10.969], [-1.824, 0.593, 10.947], [-10.61, 0.725, 10.985], [-6.923, -0.594, 10.947], [-15.631, -0.727, 10.984], [-5.547, 0.921, 12.013], [-14.246, 0.804, 12.104], [-3.2, -0.922, 12.013], [-11.994, -0.808, 12.104], [-3.153, 1.319, 12.204], [-10.807, -2.735, 12.271], [-6.7, 2.938, 12.204], [-14.327, -1.528, 12.273], [-7.61, -0.556, 13.168], [-16.347, -1.097, 13.137], [-1.135, 0.555, 13.167], [-9.892, 1.094, 13.136], [-2.348, 2.537, 13.09], [-10.03, -1.264, 13.085], [-7.505, 1.721, 13.089], [-15.105, -3.0, 13.083], [-12.382, 1.33, 14.752], [-10.874, 3.719, 15.267], [-16.47, 0.541, 15.266], [-14.959, 2.939, 14.774], [-20.612, -0.777, 15.175], [-19.183, 2.117, 15.284], [-24.548, -2.119, 15.284], [-23.119, 0.775, 15.175], [-10.255, 1.542, 15.26], [-25.145, -0.055, 15.284], [-14.38, 0.907, 15.284], [-12.962, 3.354, 15.286], [-18.586, 0.054, 15.284], [-17.091, 2.717, 15.26], [-22.553, -1.402, 15.333], [-21.179, 1.4, 15.333], [-12.969, 3.43, 17.275], [-10.341, 1.727, 17.289], [-17.006, 2.531, 17.288], [-14.372, 0.83, 17.274], [-21.133, 1.361, 17.343], [-18.538, -0.141, 17.296], [-25.193, 0.14, 17.296], [-22.598, -1.362, 17.343], [-12.36, 1.283, 17.309], [-10.874, 3.884, 17.343], [-16.47, 0.374, 17.342], [-14.984, 2.976, 17.304], [-20.571, -0.755, 17.296], [-19.089, 1.969, 17.351], [-24.642, -1.97, 17.351], [-23.16, 0.753, 17.296], [-12.371, 1.33, 19.435], [-10.876, 3.992, 19.435], [-16.468, 0.266, 19.435], [-14.973, 2.927, 19.435], [-20.564, -0.799, 19.435], [-19.07, 1.863, 19.435], [-24.661, -1.864, 19.435], [-23.166, 0.798, 19.435], [-10.323, 1.863, 19.435], [-25.214, 0.266, 19.435], [-14.42, 0.798, 19.435], [-12.925, 3.46, 19.435], [-18.516, -0.267, 19.435], [-17.021, 2.395, 19.435], [-22.613, -1.332, 19.435], [-21.118, 1.33, 19.435], [-12.924, 3.46, 21.548], [-10.323, 1.862, 21.548], [-17.021, 2.395, 21.548], [-14.42, 0.798, 21.548], [-21.118, 1.33, 21.548], [-18.516, -0.267, 21.548], [-25.214, 0.266, 21.548], [-22.613, -1.332, 21.548], [-12.371, 1.33, 21.548], [-10.876, 3.992, 21.548], [-16.468, 0.266, 21.548], [-14.973, 2.927, 21.548], [-20.564, -0.799, 21.548], [-19.07, 1.863, 21.548], [-24.661, -1.864, 21.548], [-23.166, 0.798, 21.548]]}, "run_times": ["search of a film's placings with PET-MAD (128 atoms): 98 s on 16 vCPUs (AMD EPYC).", "r²SCAN+rVV10 relaxation of a slab, 5 runs (64 to 128 atoms): 84 to 758 s each on 16 vCPUs (AMD EPYC, Intel Xeon)."]}